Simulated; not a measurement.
{"formula": "Ge", "crystal": "Ge", "space_group": "Fd-3m", "property": "how much a point defect lowers the lattice thermal conductivity", "of": {"defect": "N on Ge's site", "site": "8a (0.125, 0.125, 0.125)", "charge": -1, "unpaired_electrons": 0, "guest's_distance_from_that_site_in_r²SCAN_Å": 0.0, "masses_amu": {"N": 14.0, "Ge": 72.6}, "1e20_per_cm3_as_percent_of_the_atoms": 0.23}, "series": ["Defects on Ge's site in Ge, at a charge of −1, as scatterers of heat", "N on Ge's site in Ge, at each charge, as a scatterer of heat", "N on Ge's site in different crystals, at a charge of −1, as a scatterer of heat"], "method": {"programs": "VASP 6.6.1 for the forces, phono3py 4.13 for three-phonon scattering and the Boltzmann equation, FourPhonon 1.3 for four-phonon scattering, and our own scripts for the sum over the three lowest branches, isotope scattering (by Tamura's formula), relaxations, force constants and T-matrix", "steps": ["The defect's spin and starting structure were taken from a separate search of ours in VASP, among several structures. By that search's energies in r²SCAN, set against HSE06's band edges, this is its stable charge for Fermi levels from 0.28 to 0.76 eV above the valence-band top, in a gap of 0.76 eV.", "It was relaxed in r²SCAN in supercells of 64 and 216 sites, and from r²SCAN's structure in HSE06 and in PBEsol in 64, each at that method's own lattice constants, in a uniform background charge. Since one k-point can distort a defect in the small supercell, r²SCAN relaxed it there with 4 symmetric ones, and the force that one alone then leaves was taken out of the other two methods' relaxations. Its distances and stretching constants are given for the large supercell in r²SCAN, and for the small one in the other two.", "In each of those, force constants were calculated for the guest and its first neighbours, and for any far-moved or spin-bearing atoms and their neighbours, by moves of ±0.02 Å, with symmetry used for equivalent atoms. In r²SCAN's small supercell that was done for the nearest 17 atoms, out to about the second neighbours, and every method takes the outer ones' part from there. HSE06 and PBEsol take the change from the small supercell to the large one from r²SCAN. Further out, to about 11 Å, the change in the force constants comes from the defect's strain and the pure crystal's third-order constants.", "Each phonon's rate of scattering is the T-matrix's, which holds to all orders for one defect in an endless crystal (after Mingo and others, 2010). It's averaged over the defect's orientations, multiplied by the concentration, and added to the phonon's other rates. A rate that is given for a frequency is a weighted mean over the phonons within about 12% of it, each scaled to it as the fourth power (or within about 20% and as the square, for the pure crystal's). So near a sharp resonance it can be far from the rate at that very frequency. Mass and bonds interfere, so their separate parts don't add up to the whole. A resonance here is a frequency at which one scattering channel's phase shift rises through an odd multiple of π/2, where that channel scatters as strongly as it can. It may be sharp or very broad, and is counted only if the shift goes on by at least 0.1π before it falls back. The shifts are found with the crystal's spectrum smoothed over about 0.2% of its highest frequency, so a resonance that needs a sharper feature of that spectrum, such as a flat band's edge, isn't counted. In 200 tests on coarser grids of frequencies and wavevectors, 96% gave the same result within 3%. In the others the lowest resonance moved by up to 60%, or was found on only one grid.", "The pure crystal was relaxed in each method, at 0 K and with no thermal expansion. HSE06's was relaxed in r²SCAN with the hybrid's change in the forces and stress added, as found in a supercell of 64 atoms.", "Its harmonic force constants come from moving each atom by ±0.02 Å, in r²SCAN in a supercell of 216 atoms. HSE06's and PBEsol's are those, plus the method's own difference from r²SCAN in 64 atoms. Each supercell has one k-point, away from Γ, and a cutoff of 420 eV. The host's Ge has its d shell in the PAW core.", "Its third- and fourth-order constants were fitted to the forces in small, randomly shaken supercells, in r²SCAN and in PBEsol. HSE06 has no fit of its own. It takes r²SCAN's, with the third order multiplied by 1.01, the ratio of the two methods' cubic forces in one shaken supercell.", "The conductivity is the lattice's alone, with three-phonon, four-phonon and natural isotope scattering, and is a mean over directions unless one is named. Relaxation times were summed over a mesh of 29,791 wavevectors, except in the three lowest branches, which our own script summed over 6,000 distinct ones that crowd towards Γ. There the three- and four-phonon rates are interpolated, with the three-phonon ones near Γ calculated on meshes two and four times as fine. For longer waves than were calculated, both are taken to fall as the square of the frequency. What the full solution of the Boltzmann equation adds to the relaxation times' result was taken from a mesh of 9,261 wavevectors, and the tunnelling between branches was added."], "known_error": "This method missed our pass mark against measurements at 300 K. For 11 impurities that give few free carriers, r²SCAN's added thermal resistivity is typically off by a factor of 1.6, either way, where the mark was 1.5. The worst three are off by 2.5 to 3, and the conductivity itself typically by 22%. Of 21 pairs of their samples that differ clearly, 15 are in the right order. A twelfth impurity gave no result. It's much worse for dopants that give free carriers. For five in Si, 3C-SiC and GaN, the measured added resistivity is typically four times r²SCAN's, and can be far more, probably because the carriers' own scattering is left out. So these values aren't those of a crystal with that many free carriers. The change in the force constants is cut off beyond the nearest atoms, in every method alike. Against r²SCAN's own forces for a frozen sound wave, on ten dopants, that put the bonds' part of the scattering off by about 10% in the middle of the acoustic band, and by a typical factor of 1.5 (2.7 at worst) at the lowest frequencies tested, either way. Against published calculations of 12 defects, r²SCAN's added resistivity is within 40% for nine. For three shallow dopants it's about two to four times smaller than theirs, which we haven't explained."}, "results": {"r²SCAN": {"mean_conductivity_at_300_K_without_free_carriers_W_per_m_K": {"pure": 57.9, "1e17 per cm³": 57.9, "1e18 per cm³": 57.6, "1e19 per cm³": 55.0, "1e20 per cm³": 40.0, "1e21 per cm³": 15.5}, "defects_per_cm3_that_lower_it_by": {"a tenth": 2.1e+19, "half": 2.7e+20}, "with_1e20_defects_per_cm3": {"fall_at_300_K_percent": 31, "added_thermal_resistivity_at_300_K_m_K_per_kW": 7.7, "conductivity_at_300_K_with_part_of_the_scattering_W_per_m_K": {"the change of mass alone": 49.8, "the change of the bonds alone": 39.3}, "other_conductivities_W_per_m_K": {"at 200 K": {"pure": 90.7, "with_defects": 55.6}, "at 400 K": {"pure": 42.4, "with_defects": 31.5}, "at 600 K": {"pure": 27.0, "with_defects": 21.9}, "with boundaries that limit free paths to 20 nm, at 300 K": {"pure": 8.64, "with_defects": 7.24}, "with boundaries that limit free paths to 100 nm, at 300 K": {"pure": 19.9, "with_defects": 14.5}, "with boundaries that limit free paths to 1000 nm, at 300 K": {"pure": 37.5, "with_defects": 24.9}}, "below_which_half_of_the_heat_is_carried_by_relaxation_times_at_300_K": {"frequency_THz": {"pure": 1.7}, "free_path_nm": {"pure": 270}}, "mean_scattering_rates_of_phonons_at_300_K_per_ns": {"0.5 THz": {"by_the_defects": 0.055, "by_their_mass_alone": 0.0069, "by_their_bonds_alone": 0.049, "in_the_pure_crystal": 0.72}, "1 THz": {"by_the_defects": 0.93, "by_their_mass_alone": 0.11, "by_their_bonds_alone": 0.84, "in_the_pure_crystal": 3.2}, "1.5 THz": {"by_the_defects": 5.4, "by_their_mass_alone": 0.64, "by_their_bonds_alone": 5.4, "in_the_pure_crystal": 8.7}, "2 THz": {"by_the_defects": 23, "by_their_mass_alone": 3.8, "by_their_bonds_alone": 25, "in_the_pure_crystal": 21}, "3 THz": {"by_the_defects": 36, "by_their_mass_alone": 25, "by_their_bonds_alone": 23, "in_the_pure_crystal": 58}, "4 THz": {"by_the_defects": 12, "by_their_mass_alone": 35, "by_their_bonds_alone": 52, "in_the_pure_crystal": 55}}}, "lowest_resonance": "none up to 5.1 THz, below which over 90% of the pure crystal's heat is carried", "the_guest's_neighbours": [{"to": "4 Ge", "distance_Å": 2.14, "stretching_constant_eV_per_Å2": 1.9}], "Ge's_neighbours_in_the_pure_crystal": [{"to": "4 Ge", "distance_Å": 2.46, "stretching_constant_eV_per_Å2": 6.8}], "principal_stiffnesses_against_moving_that_atom_alone_eV_per_Å2": {"N": [6.1, 6.1, 6.1], "Ge in the pure crystal": [11.7, 11.7, 11.7]}}, "HSE06": {"mean_conductivity_at_300_K_without_free_carriers_W_per_m_K": {"pure": 63.6, "1e17 per cm³": 63.6, "1e18 per cm³": 63.2, "1e19 per cm³": 60.1, "1e20 per cm³": 43.1, "1e21 per cm³": 16.5}, "defects_per_cm3_that_lower_it_by": {"a tenth": 2e+19, "half": 2.5e+20}, "with_1e20_defects_per_cm3": {"fall_at_300_K_percent": 32, "added_thermal_resistivity_at_300_K_m_K_per_kW": 7.5, "conductivity_at_300_K_with_part_of_the_scattering_W_per_m_K": {"the change of mass alone": 54.6, "the change of the bonds alone": 42.5}, "other_conductivities_W_per_m_K": {"at 200 K": {"pure": 99.6, "with_defects": 59.8}, "at 400 K": {"pure": 46.5, "with_defects": 33.9}, "at 600 K": {"pure": 29.7, "with_defects": 23.7}, "with boundaries that limit free paths to 20 nm, at 300 K": {"pure": 8.86, "with_defects": 7.39}, "with boundaries that limit free paths to 100 nm, at 300 K": {"pure": 20.7, "with_defects": 14.9}, "with boundaries that limit free paths to 1000 nm, at 300 K": {"pure": 39.8, "with_defects": 25.8}}, "below_which_half_of_the_heat_is_carried_by_relaxation_times_at_300_K": {"frequency_THz": {"pure": 1.7}, "free_path_nm": {"pure": 320}}, "mean_scattering_rates_of_phonons_at_300_K_per_ns": {"0.5 THz": {"by_the_defects": 0.052, "by_their_mass_alone": 0.0066, "by_their_bonds_alone": 0.046, "in_the_pure_crystal": 0.64}, "1 THz": {"by_the_defects": 0.89, "by_their_mass_alone": 0.11, "by_their_bonds_alone": 0.8, "in_the_pure_crystal": 2.8}, "1.5 THz": {"by_the_defects": 5.2, "by_their_mass_alone": 0.61, "by_their_bonds_alone": 5.1, "in_the_pure_crystal": 8.0}, "2 THz": {"by_the_defects": 25, "by_their_mass_alone": 3.5, "by_their_bonds_alone": 28, "in_the_pure_crystal": 18}, "3 THz": {"by_the_defects": 38, "by_their_mass_alone": 25, "by_their_bonds_alone": 24, "in_the_pure_crystal": 58}, "4 THz": {"by_the_defects": 13, "by_their_mass_alone": 44, "by_their_bonds_alone": 29, "in_the_pure_crystal": 53}}}, "lowest_resonance": "none up to 5.1 THz, below which over 90% of the pure crystal's heat is carried", "the_guest's_neighbours": [{"to": "4 Ge", "distance_Å": 2.13, "stretching_constant_eV_per_Å2": 2.2}], "Ge's_neighbours_in_the_pure_crystal": [{"to": "4 Ge", "distance_Å": 2.46, "stretching_constant_eV_per_Å2": 7.2}], "principal_stiffnesses_against_moving_that_atom_alone_eV_per_Å2": {"N": [6.8, 6.8, 6.8], "Ge in the pure crystal": [12.1, 12.1, 12.1]}}, "PBEsol": {"mean_conductivity_at_300_K_without_free_carriers_W_per_m_K": {"pure": 48.4, "1e17 per cm³": 48.4, "1e18 per cm³": 48.2, "1e19 per cm³": 46.6, "1e20 per cm³": 36.3, "1e21 per cm³": 16.1}, "defects_per_cm3_that_lower_it_by": {"a tenth": 2.9e+19, "half": 3.9e+20}, "with_1e20_defects_per_cm3": {"fall_at_300_K_percent": 25, "added_thermal_resistivity_at_300_K_m_K_per_kW": 6.9, "conductivity_at_300_K_with_part_of_the_scattering_W_per_m_K": {"the change of mass alone": 42.8, "the change of the bonds alone": 36.9}, "other_conductivities_W_per_m_K": {"at 200 K": {"pure": 77.1, "with_defects": 52.3}, "at 400 K": {"pure": 35.0, "with_defects": 27.9}, "at 600 K": {"pure": 21.8, "with_defects": 18.6}, "with boundaries that limit free paths to 20 nm, at 300 K": {"pure": 7.3, "with_defects": 6.21}, "with boundaries that limit free paths to 100 nm, at 300 K": {"pure": 16.0, "with_defects": 12.2}, "with boundaries that limit free paths to 1000 nm, at 300 K": {"pure": 30.3, "with_defects": 21.7}}, "below_which_half_of_the_heat_is_carried_by_relaxation_times_at_300_K": {"frequency_THz": {"pure": 1.4}, "free_path_nm": {"pure": 370}}, "mean_scattering_rates_of_phonons_at_300_K_per_ns": {"0.5 THz": {"by_the_defects": 0.049, "by_their_mass_alone": 0.0088, "by_their_bonds_alone": 0.04, "in_the_pure_crystal": 0.77}, "1 THz": {"by_the_defects": 0.81, "by_their_mass_alone": 0.15, "by_their_bonds_alone": 0.67, "in_the_pure_crystal": 3.5}, "1.5 THz": {"by_the_defects": 5.0, "by_their_mass_alone": 0.99, "by_their_bonds_alone": 4.7, "in_the_pure_crystal": 12}, "2 THz": {"by_the_defects": 24, "by_their_mass_alone": 5.7, "by_their_bonds_alone": 24, "in_the_pure_crystal": 34}, "3 THz": {"by_the_defects": 35, "by_their_mass_alone": 30, "by_their_bonds_alone": 21, "in_the_pure_crystal": 80}, "4 THz": {"by_the_defects": 9.7, "by_their_mass_alone": 7.5, "by_their_bonds_alone": 41, "in_the_pure_crystal": 99}}}, "lowest_resonance": "none up to 4.4 THz, below which over 90% of the pure crystal's heat is carried", "the_guest's_neighbours": [{"to": "4 Ge", "distance_Å": 2.13, "stretching_constant_eV_per_Å2": 2.3}], "Ge's_neighbours_in_the_pure_crystal": [{"to": "4 Ge", "distance_Å": 2.47, "stretching_constant_eV_per_Å2": 6.6}], "principal_stiffnesses_against_moving_that_atom_alone_eV_per_Å2": {"N": [6.6, 6.6, 6.6], "Ge in the pure crystal": [10.9, 10.9, 10.9]}}}, "agreement": "At 300 K, 1e20 of these defects per cm³ lower the mean conductivity by 31% in r²SCAN, 32% in HSE06 and 25% in PBEsol. So the methods agree closely on the added resistivity, whose largest value is 1.12 times the smallest. Beside that of the Ge that it replaces, the guest's mean stiffness is 48% lower in r²SCAN, 44% lower in HSE06 and 40% lower in PBEsol. In every method the change of the bonds alone scatters more than that of mass. None of them has a resonance in the range that was searched.", "structure": {"host": {"cell_in_Å": {"r²SCAN": {"a": 5.68}, "HSE06": {"a": 5.675}, "PBEsol": {"a": 5.701}}, "sites_in_r²SCAN": [["Ge", "8a", 0.125, 0.125, 0.125]], "origin_choice": 2, "starting_structure": "a measured one from the Crystallography Open Database"}, "the_guest's_place_in_r²SCAN_as_fractions_of_the_cell": [0.125, 0.125, 0.125], "nearby_atoms_in_r²SCAN_in_Å_from_the_guest_with_x_along_a_and_y_in_the_plane_of_a_and_b": [["N", 0.0, 0.0, 0.0], ["Ge", 1.23, -1.23, 1.24], ["Ge", 1.23, 1.24, -1.23], ["Ge", -1.24, 1.24, 1.24], ["Ge", -1.24, -1.23, -1.23], ["Ge", 0.0, 2.77, 2.77], ["Ge", 0.0, -2.77, -2.77], ["Ge", -2.77, -2.77, 0.0], ["Ge", -2.77, 0.0, 2.77], ["Ge", 2.77, 2.77, 0.0], ["Ge", 2.77, 0.0, -2.77], ["Ge", 0.0, 2.77, -2.77], ["Ge", -2.77, 0.0, -2.77], ["Ge", -2.77, 2.77, 0.0], ["Ge", 0.0, -2.77, 2.77], ["Ge", 2.77, -2.77, 0.0], ["Ge", 2.77, 0.0, 2.77]]}, "notes": {"on all the methods": ["These values are for this defect alone, spread at random, with no clusters or precipitates. The higher concentrations may be far more than the crystal can dissolve.", "A charged defect comes with free carriers or with other defects that balance its charge, and their own scattering is left out, as is any heat that carriers conduct. For a shallow dopant, the free carriers can scatter more than the dopant does.", "Spin–orbit coupling is left out.", "In r²SCAN, the added resistivity at 1e20 per cm³ changes by 1.9% without the finest mesh of wavevectors, by relaxation times, and by 2.5% if the second neighbours' own force constants come from the strain alone.", "In the small supercell, one k-point leaves a force of up to 0.44 eV/Å in r²SCAN on the structure that was relaxed with several. So the defect feels its periodic images strongly there, and the other methods' differences from r²SCAN are less sure.", "The pure crystal's band gap closes, or nearly so, at Γ in PBEsol. The supercells' k-points avoid Γ, and have a gap.", "The pure crystal's own force constants and scattering rates were calculated once beforehand, in 178 core-hours, which the runs below leave out.", "VASP prints its BRMIX warning once in a charged cell's first, rough run, since that starts from neutral atoms' density. That one is harmless."], "on r²SCAN": ["Its highest filled level lies only 0.38 eV below the lowest empty one of that spin. The force constants are sensitive to that gap, and phonons may also scatter by exciting the electrons, which is left out.", "Left free, it lost some of the symmetry of r²SCAN's structure in the small supercell, but gained only 20 meV by that. The single k-point lacks that symmetry too and is the likely cause, so it was relaxed again with the symmetry held, and that is the structure used."], "on HSE06": ["Force constants that should be equal differ from their mean by up to 0.58 eV/Å², or 4.7% of a host atom's stiffness, so they are rough."], "on PBEsol": ["Force constants that should be equal differ from their mean by up to 0.44 eV/Å², or 4% of a host atom's stiffness, so they are rough.", "Left free, it lost some of the symmetry of r²SCAN's structure in the small supercell, but gained only 3 meV by that. The single k-point lacks that symmetry too and is the likely cause, so it was relaxed again with the symmetry held, and that is the structure used."]}, "run_times": ["r²SCAN relaxation in VASP, 3 runs (64 to 216 atoms): 532 to 1,708 s each on 32 vCPUs (AMD EPYC).", "r²SCAN relaxation in VASP (64 atoms): 110 s on 16 vCPUs (AMD EPYC).", "r²SCAN force constants in VASP, 3 runs (64 atoms): 484 to 2,241 s each on 16 vCPUs (AMD EPYC, Intel Xeon).", "the change in the force constants, and the supercell's stability, 8 runs: 1 to 2 s each on 4 vCPUs (AMD EPYC, Intel Xeon).", "r²SCAN force constants in VASP, 5 runs (216 atoms): 920 to 4,785 s each on 32 vCPUs (AMD EPYC, Intel Xeon).", "the T-matrix, and the Boltzmann equation in phono3py, 3 runs: 279 to 352 s each on 16 vCPUs (AMD EPYC, Intel Xeon).", "the scattering's phase shifts, for any resonances, 3 runs: 75 to 96 s each on 16 vCPUs (AMD EPYC, Intel Xeon).", "HSE06 relaxation in VASP (64 atoms): 570 s on 16 vCPUs (Intel Xeon).", "HSE06 force constants in VASP, 2 runs (64 atoms): 1,208 to 1,482 s each on 16 vCPUs (AMD EPYC).", "PBEsol relaxation in VASP, 2 runs (64 atoms): 68 to 113 s each on 16 vCPUs (AMD EPYC, Intel Xeon).", "PBEsol force constants in VASP, 2 runs (64 atoms): 195 to 233 s each on 16 vCPUs (AMD EPYC)."]}